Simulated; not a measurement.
{"formula": "KCeCuTe4", "space_group": "P4/nmm", "property": "magnetic moments under pressure", "method": {"name": "r²SCAN+rVV10, from cells of slightly less and more volume with the shape and atoms relaxed, at 0 K", "program": "dft", "known_error": "In our tests of r²SCAN on three strongly magnetic metals, the net moment's fall with pressure was within 12% of the measured one in two of them, but three times too small in YFe₂, and in 29 crystals whose d ln m/d ln V was 1 or more, another meta-GGA found no magnetic order in half, and typically differed by a factor of two in the rest."}, "notes": ["The values leave out spin–orbit coupling.", "The remaining notes are on the crystal's structure and ground state.", "r²SCAN leaves the 4f electron of trivalent Ce at the Fermi level, which can make an insulator a metal. A partly filled 4f shell has several states in r²SCAN, and a calculation can end in one that is up to 0.1 eV per atom above the lowest.", "r²SCAN+rVV10 can give a metal moments that are too large, or that the real one lacks, and can choose the wrong order."], "caution": "Some of these results are doubtful; see the notes after them.", "structure": {"origin_choice": 2, "cell": {"a": 4.425, "c": 21.108}, "sites": [["K", "2c", 0.25, 0.25, 0.1419], ["Ce", "2c", 0.25, 0.25, 0.5993], ["Cu", "2a", 0.75, 0.25, 0], ["Te", "2c", 0.25, 0.25, 0.4431], ["Te", "2c", 0.25, 0.25, 0.9299], ["Te", "4f", 0.75, 0.25, 0.2809]], "relaxed_in": "r²SCAN+rVV10", "starting_structure": "a calculated one from the Materials Project"}, "values": {"log_moment_slope_with_log_volume": 0.19, "hydrostatic_bulk_modulus_GPa": 33.4}, "ground_state": {"method": "r²SCAN+rVV10", "program": "dft", "energy_above_hull_meV_per_atom": 0, "magnetic_order": "ferromagnetic", "kind_of_order_is_decided_in_this_method": false}, "notes_on_the_results": {"notes": ["With 2% less and more volume (steps of 0.02 in ln V), and the shape and atoms relaxed, in the same magnetic order, the pressure changes by +0.70 and −0.63 GPa, which is a bulk modulus of 33.4 GPa. Each 1% of volume changes a by 0.17% and c by 0.66%.", "The integral of the spin density's size, which is 0.16 μB per atom, changes by −0.33% when squeezed and by +0.43% when stretched, so d ln m/d ln V is 0.19. The net moment changes by +0.004 and −0.005 μB per formula unit.", "Its elastic constants didn't settle whether the structure is mechanically stable, and these results are for it with its symmetry kept.", "The remaining notes are on the crystal's structure and ground state.", "The magnetic order is undecided, since the lowest states are too close to rank with confidence."]}, "run_times": {"this_property": ["r²SCAN+rVV10 relaxation in a fixed cell, 7 runs (14 atoms, 256 k-points, spin-polarised): from 1.7 min to 2.8 min (both of those: 3 steps) on 16 vCPUs, summing to 16 min."]}}